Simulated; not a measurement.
{"formula": "Ba2CaWO6", "space_group": "I4/m", "property": "point defect", "of": {"defect": "V on W's site"}, "method": {"name": "DD-RSH-CAM supercell at one k-point, with the atoms held where r²SCAN left them after a search in PBEsol, and corrected for its size", "program": "Our DFT code for the hybrid's energies, with VASP 6.6.1 for the search and the defect's orbitals, our DFT code for the band gap and the permittivities, and pydefect 0.10.1 for the correction", "known_error": "Only four levels of V to Ni in semiconductors were checked, which were 0.5 eV from measured ones on average and up to 1.2. Those checks against measurement, and any on this hybrid's levels in the notes, took its energies from VASP, and weren't repeated with our DFT code's, which are used here."}, "notes": ["Charges from +3 to −2 were calculated, in a supercell of 60 atoms whose images lie 10.3 Å apart. There, at one mean-value k-point, away from Γ, VASP relaxed 25 defect structures with PBEsol, and then, with r²SCAN, the best at each charge that the defect held. A relaxation stops, often at its first step in the second functional, once it is predicted to gain under 4 meV more in the first or 8 meV in the second, and that gain is counted. One that runs out of steps may have up to 50 meV left. The size correction (after Kumagai and Oba) uses a static permittivity of 24 to 27 by axis.", "Where V has a partly filled d or f shell, its levels are less sure, since its structures and spins come from semilocal functionals, and a hybrid too can misplace such a shell.", "This V has no valence electron left to give once the defect's charge is −1, so at +1 the further holes are on the host's atoms. Only the nearest neighbours are listed, so longer bonds may be left out.", "The remaining notes are on the crystal's structure and ground state.", "In a wide-gap oxide of Ti, V, Nb, Ta, Mo or W, the gap in r²SCAN is typically 0 to 15% below the measured edge of absorption, by our tests."], "caution": "Some of these results are doubtful; see the notes after them.", "values": {"host_band_gap_eV": 5.58, "stable_charges": [1, -1, -2], "further_charges_may_be_stable": true, "transition_levels": [{"charges": "+1/-1", "above_valence_band_eV": 2.53, "below_conduction_band_eV": 3.05}, {"charges": "-1/-2", "above_valence_band_eV": 3.29, "below_conduction_band_eV": 2.29}]}, "structure": {"cell": {"a": 5.928, "c": 8.44}, "sites": [["Ba", "4d", 0, 0.5, 0.25], ["Ca", "2a", 0, 0, 0], ["W", "2b", 0, 0, 0.5], ["O", "4e", 0, 0, 0.2716], ["O", "8h", 0.2442, 0.2998, 0]], "relaxed_in": "r²SCAN", "starting_structure": "a measured one from the Crystallography Open Database"}, "ground_state": {"method": "r²SCAN", "program": "our DFT code", "energy_above_hull_meV_per_atom": 0, "magnetic_order": "none"}, "notes_on_the_results": {"notes": ["VASP then ran DD-RSH-CAM on five of the defect's structures and on the perfect cell, with the atoms held. Those are the states that were stable in r²SCAN or might become so, with any other spin that lay lowest in PBEsol but that neither of the two could hold, and the hybrid hasn't tested any other charge. The valence-band top is the perfect cell's highest level, moved by r²SCAN's step from its k-point to the true top, and the gap of 5.6 eV is DD-RSH-CAM's by our DFT code. These values leave out spin–orbit coupling, which narrows the ground state's gap by 0.02 eV. DD-RSH-CAM's share of exact exchange falls from 100% at short range to 24% at long range, which is the inverse of the crystal's electronic permittivity, and is half way between at 0.3 Å. Where a band edge is made of d levels whose shell isn't full, DD-RSH-CAM's gap can be far too wide: by 1 to 3 eV in the monoxides from MnO to NiO (Liu et al., 2020, J. Phys.: Condens. Matter 32, 015502). In our tests it is 0.7 eV too wide in TiO₂, whose shell is empty, and in LiCoO₂, whose cobalt has no moment, it is 6.5 eV where HSE06 gives 4.2. Our DFT code then ran each of VASP's DD-RSH-CAM supercells again, with its own PAW files, starting from VASP's spins, and sought no other spin. The hybrid's energies and forces, the potentials for its size corrections and the perfect cell's levels are all our DFT code's. VASP's runs give only the shapes and heights of the defect's orbitals, which decide whether a state counts, and the atoms' shares of the spin.", "A charge of +2 isn't counted, since in r²SCAN the last carrier at +2 lies on the host, and is repelled by the defect.", "As the Fermi level rises through the gap, the defect's charge seems to go from +2 to +1, then −1, then −2. (+2/+1) isn't settled, and came out 1.11 eV above the valence-band top and 4.47 eV below the conduction-band bottom. (+1/−1) lies 2.53 eV above the valence-band top and 3.05 eV below the conduction-band bottom. It takes more than one electron at once (negative U), and there the charge 0 lies 0.18 eV higher. (−1/−2) lies 3.29 eV above the valence-band top and 2.29 eV below the conduction-band bottom.", "Counting from the valence-band top, the study from r²SCAN's energies, in HSE06's gap of 4.3 eV, has (+2/+1) at 0.60 eV; (+1/−1) at 1.42 eV; (−1/−2) at 3.74 eV. That puts (+2/+1) 3.72 eV, (+1/−1) 2.91 eV and (−1/−2) 0.59 eV below HSE06's conduction-band bottom. Not all of that study's levels are settled. That study's figures are by VASP.", "At a charge of −1, it has 6 O at 1.89 to 1.92 Å, where W had 6 O at 1.93 Å. At a charge of −2, with one unpaired electron and 92% of the atoms' spin on one V, it has 6 O at 1.91 to 1.99 Å, where W had 6 O at 1.93 Å. At a charge of +1, it has 6 O at 1.75 to 2.11 Å, where W had 6 O at 1.93 Å, and 2 O atoms have moved 0.6 to 0.8 Å off their sites, and two O have formed a bond of 1.50 Å. At a charge of +2, with one unpaired electron and 54% of the atoms' spin on one O, it has 6 O at 1.73 to 2.10 Å, where W had 6 O at 1.93 Å, and lies 0.3 Å off the site, and one O atom has moved 0.8 Å off its site, and two O have formed a bond of 1.44 Å.", "At a charge of +2, DD-RSH-CAM leaves a force of 4.6 eV/Å, net of any in the perfect cell, on an atom, so that state might gain up to some tenths of an eV by relaxing."]}, "run_times": {"this_property": ["Our DFT code, r²SCAN DFPT permittivity and Born charges with their ground state (10 atoms, 4×4×4 k-mesh, further k-points of its own for the field's response): 8 s on 16 vCPUs (AMD EPYC).", "Our DFT code, RPA@r²SCAN dielectric matrix at one q-point with its ground state (10 atoms, 4 k-points, 1,331 empty bands, 150 eV screening cutoff): 17 s on 16 vCPUs (AMD EPYC).", "Our DFT code, DD-RSH-CAM single point (10 atoms, 4×4×4 k-mesh): 26 s on 16 vCPUs (AMD EPYC).", "Our DFT code, DD-RSH-CAM's screened stand-in single point with band energies (10 atoms, 4×4×4 k-mesh, bands at 1 k-point): 30 s on 16 vCPUs (AMD EPYC).", "Our DFT code, HSE06 single point with band energies (10 atoms, 4×4×4 k-mesh, bands at 1 k-point): 28 s on 16 vCPUs (AMD EPYC).", "Our DFT code, r²SCAN single point with band energies (10 atoms, 5×5×5 k-mesh, bands at 4 k-points): 5 s on 4 vCPUs (AMD EPYC).", "Our DFT code, r²SCAN DFPT Γ-point phonons, permittivity and Born charges with their ground state (10 atoms, 4×4×4 k-mesh, further k-points of its own for the field's response): 15 s on 16 vCPUs (AMD EPYC).", "pydefect, finite-size charge corrections, 35 runs: 2 to 5 s each on 4 vCPUs (AMD EPYC), summing to 86 s.", "Our DFT code, DD-RSH-CAM single point of a supercell, 6 runs (60 atoms, 1 k-point): from 2.1 min to 52 min (spin-polarised) on 4 vCPUs (Intel Xeon), summing to 2.0 h.", "Its runs, timed or not, include those on the perfect crystal, and the semilocal search for the defect's structures."]}}